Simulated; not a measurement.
{"formula": "InP", "space_group": "P6_3mc", "property": "self-trapping of a carrier as a small polaron", "of": {"carrier": "hole"}, "method": {"name": "r²SCAN+rVV10 supercell at one k-point, searched from several distortions in PBEsol, with the carrier's self-interaction avoided by taking its energy from an orbital of the distorted, neutral cell and its forces from a run with a twentieth of it", "program": "VASP 6.6.1, with our DFT code for the permittivities", "known_error": "In 34 cases in oxides and halides, of which only three were free holes, it agreed with measurement on whether a carrier traps itself."}, "notes": ["A starting distortion around a single atom was calculated for P and In.", "The remaining notes are on the crystal's structure and ground state.", "The gap in r²SCAN+rVV10 is typically 20 to 30% too narrow, by our tests."], "caution": "Some of these results are doubtful; see the notes after them.", "values": {"trapping_energy_eV": 0.0}, "structure": {"cell": {"a": 4.155, "c": 6.82}, "sites": [["In", "2b", "1/3", "2/3", 0], ["P", "2b", "1/3", "2/3", 0.3745]], "relaxed_in": "r²SCAN+rVV10", "starting_structure": "a calculated one from the Open Quantum Materials Database"}, "ground_state": {"method": "r²SCAN+rVV10", "program": "our DFT code", "energy_above_hull_meV_per_atom": 0, "magnetic_order": "none"}, "notes_on_the_results": {"notes": ["The supercell has 48 atoms, and its images lie 10.8 Å apart. In that cell, at one mean-value k-point, away from Γ, VASP relaxed two starting distortions with PBEsol, in which none bound the hole, and then the likeliest of them with r²SCAN+rVV10. In r²SCAN+rVV10, at that k-point, the undistorted cell's highest filled orbital is 73% on P and 27% on In, counting only what lies within spheres about the atoms.", "No self-trapped hole was found. From the likeliest starting structure it spread too far to count as localised in both functionals, even when the forces that it exerts on the atoms were artificially increased. So the trapping energy is given as 0. A large polaron, wider than the cell, isn't ruled out.", "Another form of this crystal is 5 meV per atom lower, so this one may be unstable to a distortion that this supercell can't hold."]}, "run_times": {"this_property": ["Our DFT code, r²SCAN single point, 2 runs (4 atoms): 5 s (144 k-points) and 6 s (486 k-points) on 4 vCPUs (AMD EPYC).", "Our DFT code, r²SCAN single point with band energies, 2 runs (4 atoms, 144 k-points): 8 s (bands at 64 k-points) and 9 s (bands at 3 k-points) on 4 vCPUs.", "Our DFT code, r²SCAN DFPT Γ-point phonons, permittivity and Born charges with their ground state (4 atoms, 320 k-points, 847-point k-mesh for the density and further k-points of its own for the field's response): 73 s on 4 vCPUs (AMD EPYC)."]}}